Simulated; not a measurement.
{"formula": "YRh2Si4", "space_group": "Pnma", "property": "orbital make-up of the electronic states", "method": {"name": "r²SCAN, with Löwdin's projections of the states", "program": "our DFT code", "known_error": "In our tests on 61 crystals, our DFT code and VASP agreed within 0.05 eV on a centre and 1 point on a share nine times in ten, but another choice of orbitals often changes a share by 10 to 60% of itself, and typically moves a centre by 0.1 eV, or by 0.3 for an early metal's d and 0.7 for a metal's p."}, "notes": ["Our DFT code projects the states on free atoms' orbitals, made orthogonal by Löwdin's method, and our own script averages over energy, so counts and shares are approximate.", "A shell's centre is the mean energy of the middle 80% of its filled states, over all its element's atoms, and its marks are the means around their 10% and 90% points. Its count includes its share of the bonds, so a formally empty shell has one too.", "Energies are from the Fermi level, and states are counted down to −12 eV, or −17 for Y 4d and Si 3p. A shell may have gaps between its marks, so its centre is a mean and needn't be a level. Weight in a distant band can pull a mark far out, and the centre too.", "Densities of states are of both spins, and are converged to about 5%, except beside narrow peaks and in dips. Those at the Fermi level are averaged over about 0.1 eV, so beside a steep edge they take in its tail.", "The rest of the states lies in shells that aren't named, such as most elements' outer s, or in no orbital, as between the atoms. Most metals' empty p shells aren't projected on, so their neighbours' counts and shares take in part of that weight.", "The d shell of Y is wide enough to take in part of the neighbours' states, so its weight in the filled states and at the Fermi level can be too high."], "values": {"filled_shells": {"Y 4d": {"electrons_per_atom": 2.5, "centre_eV": -3.56, "lower_mark_eV": -8.9, "upper_mark_eV": -0.8}, "Rh 4d": {"electrons_per_atom": 8.4, "centre_eV": -3.8, "lower_mark_eV": -6.4, "upper_mark_eV": -1.8}, "Si 3p": {"electrons_per_atom": 2.7, "centre_eV": -4.2, "lower_mark_eV": -8.3, "upper_mark_eV": -1.1}}, "states_at_the_fermi_level_per_eV_per_atom": 0.18, "mean_states_per_eV_per_atom_in_ranges_from_the_fermi_level": {"−1.5 to 0 eV": 0.35, "−0.3 to 0 eV": 0.2, "0 to 0.3 eV": 0.19, "0 to 1.5 eV": 0.28}, "shares_at_the_fermi_level_percent": {"Si 3p": 43, "Rh 4d": 24, "Y 4d": 18, "the rest": 15}, "states_at_the_fermi_level_per_eV_per_atom_of_its_element": {"Y 4d": 0.22, "Rh 4d": 0.14, "Si 3p": 0.13}}, "structure": {"cell": {"a": 16.489, "b": 4.113, "c": 6.402}, "sites": [["Y", "4c", 0.1412, 0.25, 0.0029], ["Rh", "4c", 0.2119, 0.25, 0.4822], ["Rh", "4c", 0.4673, 0.25, 0.2474], ["Si", "4c", 0.0646, 0.25, 0.5387], ["Si", "4c", 0.3052, 0.25, 0.7803], ["Si", "4c", 0.3189, 0.25, 0.1842], ["Si", "4c", 0.4681, 0.25, 0.635]], "relaxed_in": "r²SCAN", "starting_structure": "a calculated one from the Alexandria database"}, "ground_state": {"method": "r²SCAN", "program": "our DFT code", "energy_above_hull_meV_per_atom": 82, "magnetic_order": "none"}, "notes_on_the_results": {"notes": ["Within 1.5 eV of the Fermi level the density of states, per eV and atom and averaged over about 0.1 eV, is highest (0.61) at +1.40 eV. Within 1.5 eV of the Fermi level it is lowest (0.16) at +0.70 eV."]}, "run_times": {"this_property": ["Our DFT code, r²SCAN single point with density of states (28 atoms, 162 k-points, 640-point k-mesh for the density of states): 1.8 min on 16 vCPUs (Intel Xeon)."]}}